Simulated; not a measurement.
{"formula": "Ti2TaPt", "space_group": "Ama2", "property": "plasma frequency and Fermi velocity", "method": {"name": "r²SCAN", "program": "The DFT code and BoltzTraP2 26.3.1", "known_error": "In our tests on 28 metals, its plasma frequencies missed the measured ones by 13% in the median and were mostly too high, most of all in the magnets Fe and FeSn, at 1.7 and 2.6 times the measured."}, "notes": ["BoltzTraP2 interpolated the bands from 1550 irreducible k-points. The sums over the Fermi surface are at 300 K, without spin–orbit coupling. The plasma frequency is Drude's, unscreened. All electrons are taken to have one mean free path λ, which isn't calculated. Correlations that make electrons heavier are left out.", "These are the figures of the magnetic order that is given, and can change much with that order."], "caution": "The crystal's structure or ground state is in some doubt; see the notes after the results.", "values": {"plasma_frequency_eV": 3.32, "rms_fermi_velocity_1e5_m_per_s": 3.12, "resistivity_times_mean_free_path_1e-16_ohm_m2": 14.7, "lowest_plasma_frequency_eV": 3.15, "highest_plasma_frequency_eV": 3.56, "resistivity_times_mean_free_path_along_best_axis_1e-16_ohm_m2": 12.6, "resistivity_times_mean_free_path_along_worst_axis_1e-16_ohm_m2": 16.4}, "structure": {"cell": {"a": 5.056, "b": 7.178, "c": 7.163}, "sites": [["Ti", "4a", 0, 0, 0], ["Ti", "4b", 0.25, 0.1234, 0.3703], ["Ta", "4b", 0.25, 0.3742, 0.1197], ["Pt", "4b", 0.25, 0.2487, 0.7473]], "relaxed_in": "r²SCAN", "starting_structure": "a calculated one from the Open Quantum Materials Database"}, "ground_state": {"method": "r²SCAN", "program": "dft", "energy_above_hull_meV_per_atom": 0, "magnetic_order": "antiferromagnetic", "kind_of_order_is_decided_in_this_method": false}, "notes_on_the_results": {"notes": ["The plasma frequency is 3.56 eV along a, 3.22 along b and 3.15 along c, with a root mean square of 3.32. On their own k-mesh, these sums have 0.70 states per eV and atom at the Fermi level.", "The resistivity times λ is 12.6 × 10⁻¹⁶ Ω m² along a, 15.6 along b and 16.4 along c, with a harmonic mean of 14.7.", "The remaining notes are on the crystal's structure and ground state.", "The magnetic order is undecided, since the lowest states are too close to rank with confidence. Only some starts reach its moments, and DFT often gives such a metal moments that the real one lacks, so this one's may not be real."]}, "run_times": {"this_property": ["r²SCAN single point with band energies, 5 runs (16 atoms, 384 k-points, spin-polarised): from 2.2 min (bands at 205 k-points) to 3.3 min (bands at 297 k-points) on 16 vCPUs, summing to 14 min.", "BoltzTraP2, band interpolation and Boltzmann transport, 4 runs (16 atoms, 18 bands): from 5 s (93 irreducible k-points) to 20 s (1,550 irreducible k-points) on 4 vCPUs, summing to 37 s.", "r²SCAN single point with band energies, 6 runs (16 atoms, 384 k-points, spin-polarised): from 2.8 min (bands at 320 k-points) to 3.3 min (bands at 387 k-points) on 16 vCPUs (AMD EPYC), summing to 18 min.", "Together these used 8.6 vCPU-hours."]}}